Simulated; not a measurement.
{"formula": "CuAu", "space_group": "Pmma", "property": "electric field gradients and quadrupole couplings", "method": {"name": "r²SCAN", "program": "dft", "known_error": "These runs use's own PAW data, which differ from the ground state's."}, "notes": ["The gradients are for atoms at rest. Vzz is the tensor's principal value of largest size. A coupling is the size of eQVzz/h, for the isotope's tabulated quadrupole moment Q (Stone, IAEA, INDC(NDS)-0833, 2021).", "Spin–orbit coupling is left out, which can move the gradients at and beside Au. In our tests it moved some heavy elements' by next to nothing, and Bi's in Bi₂Se₃ by over half."], "caution": "Some of these results are doubtful; see the notes after them.", "structure": {"cell": {"a": 4.515, "b": 2.815, "c": 4.577}, "sites": [["Cu", "2e", 0.25, 0, 0.2021], ["Au", "2f", 0.25, 0.5, 0.7094]], "relaxed_in": "r²SCAN", "starting_structure": "a calculated one from the Alexandria database"}, "values": {"sites": {"Cu": {"Vzz_1e21_V_per_m2": 0.59, "asymmetry": 0.04, "isotope": "63Cu", "quadrupole_coupling_size_MHz": 3.12, "highest_NQR_line_MHz": 1.56}, "Au": {"Vzz_1e21_V_per_m2": -6.79, "asymmetry": 0.09, "Vzz_axis": "along b (towards a neighbouring Au)", "isotope": "197Au", "quadrupole_coupling_size_MHz": 89.9, "highest_NQR_line_MHz": 45.0}}}, "ground_state": {"method": "r²SCAN", "program": "dft", "energy_above_hull_meV_per_atom": 0, "magnetic_order": "none"}, "notes_on_the_results": {"notes": ["By Löwdin's projections in the DFT code, Au's d orbitals hold 9.76 electrons, and dxy + dx²−y² − (dxz + dyz)/2 − dz² is +0.02, with z along the axis of Vzz. These counts move charge from anions to cations, so they compare only between sites with like neighbours, and to about 0.03 electron. A positive imbalance makes Vzz more positive, but uneven p orbitals, which aren't counted, often outweigh it.", "The gradient at Au is less sure than the known error says. Those of linear gold(I) were 11 to 38% too small, and those of square-planar gold(III) up to 1.9 mm/s off, most of all where the measured one is near zero.", "At Cu, a coarser mesh of k-points may change the gradient by up to a quarter, or by 0.04 × 10²¹ V/m² where it is small."]}, "run_times": {"this_property": ["r²SCAN single point with electric field gradients (4 atoms, 17,136 k-points): 24 s on 16 vCPUs (Intel Xeon).", "r²SCAN single point with electric field gradients on a coarser k-mesh as a check (4 atoms, 6,552 k-points): 95 s on 4 vCPUs (Intel Xeon).", "r²SCAN single point (4 atoms, 3,630 k-points): 48 s on 4 vCPUs (Intel Xeon).", "Together these used 16 vCPU-minutes."]}}